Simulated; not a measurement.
{"formula": "Sr6Bi2AsP", "space_group": "P2_1/c", "property": "surface energy and band edges", "of": {"face": "(0 0 1)", "termination": "half a plane of Sr2Bi2, with 2 Sr at 2.16 Å beneath it as cut"}, "method": {"name": "r²SCAN+rVV10 on a slab, with HSE06 for the band edges that are marked so", "program": "dft", "known_error": "In our tests on ten faces, ionisation energies were on average 0.4 eV off in HSE06 and 0.8 in r²SCAN, and up to 1.1 and 1.7 too low (MgO), and seven faces' affinities 0.3 and 0.4 eV off on average, and up to 0.9 and 1.2; the surface energy is untested."}, "notes": ["The band edges are the crystal's own, and leave out the face's states in the gap.", "The cut leaves half of one plane on each side, and a face that ends in a whole plane can have very different values.", "The cut breaks 9.0 Sr–Bi (3.37 to 3.72 Å) and 3.0 Sr–As (3.02 Å) bonds per nm², besides 3.0 Sr–Bi (4.00 Å) contacts, for the two new faces together.", "The slab is bare and stoichiometric. A learned potential (PET-OMat) chose its cut and starting positions, from which r²SCAN+rVV10 relaxed it, with its middle held. A reconstruction may have been missed.", "The remaining notes are on the crystal's structure and ground state.", "Without spin–orbit coupling, the gap in r²SCAN+rVV10 of a compound of Pb, Bi or Po can be far wider than the real one, as it is in PbTe and Bi₂Te₃.", "With spin–orbit coupling a gap in r²SCAN+rVV10 is usually too narrow, so it needn't be nearer the real one than the gap without."], "caution": "Some of these results are doubtful; see the notes after them.", "values": {"surface_energy_J_per_m2": 0.97, "ionisation_energy_eV": 3.81, "electron_affinity_eV": 2.79, "ionisation_energy_hse06_eV": 3.92, "electron_affinity_hse06_eV": 2.79, "gap_at_face_eV": 0.35, "filled_surface_states_above_valence_top_eV": 0.45, "empty_surface_states_below_conduction_bottom_eV": 0.22, "tensile_surface_stress_averaged_over_directions_N_per_m": 0.0, "outer_atoms_move_out_from_slab_middle_A": {"Sr": 0.0, "Bi": -0.27}}, "structure": {"cell": {"a": 7.91, "b": 8.39, "c": 13.8, "beta": 124.96}, "sites": [["Sr", "4e", 0.136, 0.1923, 0.4429], ["Sr", "4e", 0.2541, 0.6968, 0.4422], ["Sr", "4e", 0.3669, 0.0479, 0.2524], ["Bi", "4e", 0.2286, 0.0711, 0.7499], ["As", "2a", 0, 0, 0], ["P", "2d", 0.5, 0, 0.5]], "relaxed_in": "r²SCAN+rVV10", "starting_structure": "a calculated one from the Alexandria database", "slab": {"atoms": 40, "thickness_A": 22.6, "surface_cell": {"a": 7.91, "b": 8.39, "gamma": 90.0}}}, "ground_state": {"method": "r²SCAN+rVV10", "program": "dft", "energy_above_hull_meV_per_atom": 4, "magnetic_order": "none"}, "notes_on_the_results": {"notes": ["The values leave out spin–orbit coupling, which takes the crystal's gap from 1.02 to 0.79 eV, and can move both band edges.", "Another cut of this face, which the learned potential puts about as low or lower, wasn't calculated to the end or failed a check."]}, "run_times": {"this_property": ["The learned potential PET-OMat, first guess at the structure, which DFT may not use (20 atoms): 7 s on 4 vCPUs (Intel Xeon).", "The learned potential PET-OMat, screening and relaxations of candidate slabs, 3 runs (at most 128 atoms): from 66 s (1 face) to 9.6 min (14 faces) on 16 vCPUs (AMD EPYC), summing to 12 min.", "r²SCAN+rVV10 relaxation in a fixed cell, 6 runs (cell with vacuum): from 24 s (20 atoms, 6 k-points, 5 steps) to 84 s (60 atoms, 6 k-points, 4 steps) on 16 vCPUs (AMD EPYC), summing to 5.3 min.", "r²SCAN+rVV10 single point, 15 runs: from 10 s (20 atoms, 3×3×3 k-mesh) to 93 s (60 atoms, 12 k-points, cell with vacuum) on 16 vCPUs (AMD EPYC), summing to 9.7 min.", "r²SCAN+rVV10 single point (20 atoms, 6 k-points, cell with vacuum): 23 s on 4 vCPUs (AMD EPYC).", "r²SCAN+rVV10 single point with band energies, 4 runs: from 8 s (20 atoms, 24 k-points, bands at 1 k-point) to 2.8 min (60 atoms, 12 k-points, bands at 17 k-points, cell with vacuum) on 16 vCPUs (AMD EPYC), summing to 6.9 min.", "r²SCAN+rVV10 single point with band energies (20 atoms, 12 k-points, bands at 1 k-point): 21 s on 4 vCPUs (AMD EPYC).", "HSE06 single point with band energies (20 atoms, 18 k-points, bands at 1 k-point): 26 s on 32 vCPUs (AMD EPYC).", "HSE06 single point, 3 runs (cell with vacuum): from 67 s (20 atoms, 6 k-points) to 3.6 min (40 atoms, 6 k-points) on 16 vCPUs (AMD EPYC), summing to 6.4 min.", "Together these used 11 vCPU-hours.", "These runs were for 4 cuts of its faces together."]}}